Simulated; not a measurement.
{"material": "amorphous Ge₃₉Te₃₂Se₂₉", "family": "selector and phase-change alloys", "design": {"base": "Ge", "second": "Te", "second_percent": 32, "third": "Se", "third_percent": 29, "fourth": null, "fourth_percent": 0}, "nominal_atomic_percent": {"Ge": 39.0, "Se": 29.0, "Te": 32.0}, "method": "One cell of this glass, which learned potentials quenched from the melt and DFT then relaxed. One cell's values scatter about the glass's. The melts were cooled under a load, which was chosen to bring six trial glasses near their measured densities. So fast a quench leaves more disorder than a real glass has, and the composition may really crystallise or unmix. VASP then calculated the cells in r²SCAN+rVV10 at one k-point, without spin. A cell counts as relaxed if no force is over 0.15 eV/Å. A learned potential proposes how the ions follow a strain or a field, and directions in which it slides are pinned. That can leave one cell's modulus a fifth too high. The moduli are Voigt's averages, an upper bound. Neighbours are counted within 0.4 Å of the sum of their covalent radii but not across four-membered rings, and their means are over the atoms. The mean bond length averages each kind of bond's median. The formation energy is from the elements' crystals and molecules, whose runs had their own cutoff and k-meshes, with no correction. The electrons' responses are plain r²SCAN's. The spectrum is of independent electrons on a finer mesh, with the empty bands raised by HSE06's shift. Tauc's line is fitted where α is 100,000 to 400,000 per cm. The index is at 1550 nm, from that spectrum alone. The index leaves out the defects' absorption, below the Tauc gap or under 0.25 eV in r²SCAN. A nearly gapless cell's index can be a fifth from the others'.", "check_against_measurements": {"summary": "Against measurements on chalcogenide films and glasses, this method's mean error, and its root-mean-square error in a change, were: density 3% low and 4% (32 cases, and 1 with no value); Young's modulus 14% low and 20% (32 cases); index 7% high and 11% (18 cases); dielectric constant κ 4% high and 24% (8 cases, and 2 with no value); Tauc gap 22% low and 29% (27 cases). Over amorphous materials of all sorts, they were 1% high and 2% for 50 bond lengths, and 1% high and 13% for 53 coordination numbers. Between like materials the Tauc gap did no better than predicting no change. There were too few cases to judge dielectric constant κ. No formation energy or thermal conductivity was compared.", "properties": {"density": {"bar": "met", "least_change_taken_as_resolved": "10%"}, "Young's modulus": {"bar": "missed, with an error in a change of 20%, against a bar of 13% and 44% for predicting no change", "least_change_taken_as_resolved": "22%"}, "refractive index": {"bar": "missed, with an error in a change of 11%, against a bar of 3.5% and 22% for predicting no change", "least_change_taken_as_resolved": "13%"}, "mean bond length": {"bar": "missed, with an error in a change of 2.7% among films, against a bar of 2% and 22% for predicting no change", "least_change_taken_as_resolved": "4%"}, "mean coordination number": {"bar": "missed, with an error in a change of 13% (15% among films), against a bar of 10% and 69% for predicting no change", "least_change_taken_as_resolved": "17%"}}, "failed": {"Tauc gap, between like materials": "an error in a change of 29%, against a bar of 9% and 24% for predicting no change"}}, "atoms_in_the_cell": {"Ge": 39, "Se": 29, "Te": 32}, "density_g_per_cm3": 4.9, "youngs_modulus_gpa": 21.729, "mean_coordination": 2.78, "mean_bond_length_angstrom": 2.53, "formation_energy_ev_per_atom": -0.054, "static_dielectric_constant": 17.097, "refractive_index": 3.547, "tauc_gap_ev": 0.687, "bulk_modulus_gpa": 17.363, "shear_modulus_gpa": 8.413, "electronic_dielectric_constant": 10.567, "hse06_gap_between_levels_at_gamma_ev": 0.893, "failures": [], "structure_from_the_learned_potential": {"cubic_cell_side_angstrom": 14.54, "positions_angstrom": {"Ge": [[2.209, 3.568, 8.91], [10.033, 2.565, 6.234], [9.506, 6.452, 8.227], [8.388, 0.253, 8.687], [2.037, 10.728, 12.882], [11.074, 12.071, 1.361], [14.4, 7.421, 12.907], [13.111, 9.013, 5.699], [5.65, 11.183, 12.215], [4.31, 10.351, 4.821], [7.879, 7.712, 13.847], [11.037, 1.739, 1.037], [8.119, 4.869, 1.606], [13.618, 5.134, 5.171], [1.145, 6.164, 11.195], [3.945, 14.085, 12.537], [12.773, 7.031, 9.104], [9.5, 12.886, 14.032], [9.68, 2.84, 10.387], [1.967, 0.198, 9.538], [13.991, 2.214, 7.184], [5.659, 4.016, 3.415], [1.877, 10.888, 4.818], [3.43, 5.387, 0.272], [7.391, 10.752, 1.77], [14.443, 5.369, 1.364], [9.755, 11.127, 5.082], [3.605, 5.949, 11.283], [10.589, 3.098, 3.217], [2.088, 13.659, 2.781], [10.719, 1.589, 12.294], [1.273, 12.828, 6.192], [6.711, 9.976, 6.886], [4.799, 8.078, 11.487], [6.955, 8.414, 10.269], [3.841, 1.275, 1.194], [12.415, 13.203, 5.277], [14.26, 9.871, 9.395], [6.697, 3.37, 7.322]], "Se": [[1.664, 14.461, 11.916], [3.664, 1.843, 9.557], [7.175, 10.516, 9.148], [12.577, 1.215, 5.596], [0.975, 8.937, 5.794], [13.748, 12.367, 7.166], [3.664, 3.501, 2.111], [12.188, 6.965, 4.806], [6.435, 6.145, 2.709], [14.211, 0.889, 9.168], [8.597, 9.145, 5.671], [3.824, 12.064, 13.953], [1.232, 4.334, 14.252], [12.215, 9.265, 7.962], [4.4, 4.326, 12.741], [10.349, 12.688, 6.709], [1.683, 2.875, 6.653], [1.048, 0.091, 4.67], [7.174, 12.285, 14.429], [8.713, 4.721, 6.603], [10.638, 1.573, 8.587], [7.106, 6.611, 8.81], [12.866, 6.583, 0.009], [10.251, 5.37, 2.454], [9.16, 0.866, 14.051], [12.806, 4.323, 7.265], [1.067, 6.936, 2.768], [5.149, 1.181, 13.756], [4.897, 4.025, 5.593]], "Te": [[5.321, 8.258, 14.014], [4.682, 14.073, 2.923], [12.583, 10.496, 14.317], [9.07, 8.769, 1.393], [12.52, 14.241, 1.745], [11.898, 10.358, 3.756], [0.935, 7.425, 8.875], [8.937, 8.897, 11.837], [12.284, 3.065, 13.664], [7.629, 1.089, 6.171], [1.148, 11.276, 2.393], [4.025, 5.385, 8.772], [12.675, 8.721, 11.376], [3.074, 12.931, 8.039], [7.206, 2.305, 10.187], [1.639, 5.409, 4.781], [4.958, 9.954, 2.329], [5.587, 13.464, 10.701], [3.334, 10.065, 10.641], [0.233, 3.834, 10.602], [11.954, 14.004, 11.467], [9.743, 12.421, 11.46], [8.29, 5.166, 13.59], [4.789, 8.32, 6.384], [5.765, 12.204, 5.933], [13.421, 3.47, 3.049], [8.462, 12.557, 3.308], [14.325, 12.13, 12.925], [1.35, 0.662, 0.847], [10.461, 5.257, 10.535], [1.76, 8.572, 14.319], [7.526, 2.44, 2.461]]}}, "structure_relaxed_by_dft": {"cubic_cell_side_angstrom": 14.612, "positions_angstrom": {"Ge": [[2.249, 3.594, 8.929], [9.559, 1.811, 6.334], [9.725, 6.136, 7.979], [7.996, 0.116, 9.16], [2.103, 10.736, 12.869], [11.29, 12.15, 1.384], [14.485, 7.437, 12.969], [13.095, 9.237, 5.797], [5.718, 11.234, 12.169], [4.312, 10.298, 4.816], [7.98, 7.782, 13.906], [11.19, 1.836, 1.015], [8.221, 4.914, 1.651], [13.752, 5.301, 5.296], [1.129, 6.175, 11.243], [3.906, 14.136, 12.549], [12.773, 7.112, 9.111], [9.618, 12.914, 14.147], [9.655, 2.718, 10.425], [1.97, 0.216, 9.528], [14.11, 2.289, 7.183], [5.725, 4.022, 3.463], [1.883, 10.904, 4.804], [3.49, 5.547, 0.395], [7.432, 10.851, 1.77], [14.509, 5.494, 1.424], [9.814, 11.354, 5.061], [3.583, 6.007, 11.395], [10.705, 3.178, 3.252], [1.992, 13.743, 2.736], [10.846, 1.602, 12.323], [1.258, 12.865, 6.175], [6.818, 10.025, 6.867], [4.9, 8.072, 11.449], [7.073, 8.363, 10.17], [3.79, 1.306, 1.144], [12.501, 13.406, 5.294], [14.38, 9.955, 9.48], [6.656, 3.534, 7.509]], "Se": [[1.62, 14.486, 11.901], [3.701, 1.849, 9.569], [7.182, 10.555, 9.159], [12.583, 1.342, 5.7], [0.888, 9.045, 5.906], [13.799, 12.434, 7.177], [3.725, 3.531, 2.127], [12.263, 7.103, 4.962], [6.497, 6.162, 2.741], [14.283, 0.913, 9.14], [8.802, 9.314, 5.735], [3.913, 12.091, 13.927], [1.289, 4.492, 14.406], [12.266, 9.432, 8.123], [4.407, 4.452, 12.92], [10.34, 12.962, 6.671], [1.739, 2.932, 6.642], [0.944, 0.064, 4.654], [7.264, 12.315, 14.445], [8.88, 4.316, 6.442], [10.427, 1.257, 8.678], [7.269, 6.685, 8.541], [12.933, 6.673, 0.021], [10.379, 5.453, 2.434], [9.333, 0.85, 14.145], [12.944, 4.414, 7.339], [0.993, 7.118, 2.827], [5.097, 1.179, 13.776], [4.963, 4.062, 5.642]], "Te": [[5.425, 8.359, 13.983], [4.598, 14.146, 2.852], [12.752, 10.482, 14.459], [9.118, 8.849, 1.412], [12.608, 14.38, 1.852], [11.881, 10.476, 3.679], [0.925, 7.462, 8.935], [9.009, 8.886, 11.81], [12.463, 3.088, 13.652], [6.935, 0.912, 6.733], [1.072, 11.333, 2.384], [4.072, 5.415, 8.898], [12.786, 8.773, 11.421], [3.086, 13.03, 7.999], [7.181, 2.237, 10.705], [1.687, 5.564, 4.784], [4.952, 10.062, 2.269], [5.479, 13.524, 10.633], [3.426, 10.098, 10.611], [0.3, 3.793, 10.68], [12.161, 14.062, 11.676], [9.986, 12.423, 11.577], [8.432, 5.236, 13.691], [4.995, 8.273, 6.338], [5.734, 12.18, 5.907], [13.508, 3.626, 3.136], [8.448, 12.702, 3.28], [14.43, 12.124, 12.982], [1.265, 0.751, 0.835], [10.542, 5.091, 10.413], [1.854, 8.577, 14.315], [7.612, 2.475, 2.517]]}}, "run_times": ["melt and quench on a learned NEP in LAMMPS, and an anneal on PET-MAD-S 1.6, 6 runs (100 atoms): 709 to 1,390 s each on 4 vCPUs (AMD EPYC, Intel Xeon).", "r²SCAN+rVV10 relaxation in VASP, 6 runs (100 atoms): 671 to 1,076 s each on 16 vCPUs (AMD EPYC, Intel Xeon).", "r²SCAN response to a field in VASP, 4 runs (100 atoms): 1,678 to 4,236 s each on 16 vCPUs (AMD EPYC, Intel Xeon).", "r²SCAN+rVV10 force constants in VASP, 4 runs (100 atoms): 506 to 691 s each on 16 vCPUs (AMD EPYC, Intel Xeon).", "r²SCAN+rVV10 elastic constants in VASP, 6 runs (100 atoms): 751 to 1,222 s each on 16 vCPUs (AMD EPYC, Intel Xeon).", "HSE06 levels in VASP, 4 runs (100 atoms): 182 to 272 s each on 16 vCPUs (AMD EPYC, Intel Xeon).", "r²SCAN optical spectrum in VASP, 4 runs (100 atoms): 450 to 1,042 s each on 16 vCPUs (AMD EPYC)."]}